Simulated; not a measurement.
{"formula": "C12H20CoN6O8S2", "space_group": "C2/m", "property": "effective masses", "method": {"name": "r²SCAN+rVV10 without spin–orbit coupling or phonons, as the bare bands' conductivity masses, averaged over each edge's carriers at 300 K", "program": "The DFT code and BoltzTraP2 26.3.1"}, "notes": ["A carrier's mass is the harmonic mean over directions.", "The distance to the next band is the least at one k-point, among the states within 0.1 eV of the edge.", "A density-of-states mass is that of one band with both spins which would hold as many carriers.", "The moments are held in their order, which a real crystal may have lost at 300 K. Another order, even of nearly the same energy, can halve or double a heavy mass.", "Values are capped at 50 mₑ. A heavier mass is only rough, and the interpolation's noise can make it far too light.", "Coordinates of k are in the reciprocal axes of the conventional cell.", "The remaining notes are on the crystal's structure and ground state.", "Without a U, the gap in r²SCAN+rVV10 of a compound with moments on an open d shell can be several times too narrow.", "r²SCAN+rVV10 can choose the wrong magnetic order, or give one to a crystal that really has none."], "caution": "Some of these results are doubtful; see the notes after them.", "structure": {"cell": {"a": 16.73, "b": 6.512, "c": 9.972, "beta": 112.3}, "sites": [["Co", "2a", 0, 0, 0], ["C", "4i", 0.1047, 0, 0.4606], ["C", "4i", 0.1845, 0, 0.5921], ["C", "4i", 0.2049, 0, 0.179], ["C", "4i", 0.2466, 0, 0.847], ["C", "4i", 0.2665, 0, 0.5912], ["C", "4i", 0.3278, 0, 0.8448], ["O", "4i", 0.0993, 0, 0.7257], ["O", "4i", 0.4138, 0, 0.7098], ["O", "8j", 0.0314, 0.2339, 0.8825], ["N", "4i", 0.1288, 0, 0.1295], ["N", "4i", 0.1757, 0, 0.7227], ["N", "4i", 0.3374, 0, 0.716], ["H", "4i", 0.1193, 0, 0.3632], ["H", "4i", 0.2357, 0, 0.947], ["H", "4i", 0.2793, 0, 0.4924], ["H", "4i", 0.3856, 0, 0.9425], ["H", "8j", 0.0151, 0.32, 0.1838], ["H", "8j", 0.0639, 0.1794, 0.8269], ["H", "8j", 0.0656, 0.1345, 0.4607], ["S", "4i", 0.3099, 0, 0.246]], "relaxed_in": "r²SCAN+rVV10", "starting_structure": "a measured one from the Crystallography Open Database"}, "values": {"electron_mass_mₑ": 4.8, "electron_masses_by_direction_mₑ": {"at 6° from c": 2.7, "along b": 6.2, "at 6° from the normal to the bc plane": 11}, "electron_density_of_states_mass_mₑ": 4.1, "effective_density_of_conduction_states_at_300_K_per_cm3": 2.1e+20, "conduction_bottom_at": "zone-boundary point k = (1, 0, 0)", "distance_to_the_next_conduction_band_of_its_spin_eV": 0.12, "distance_to_the_conduction_bottom_of_the_other_spin_eV": 0.0, "hole_mass_mₑ": 24, "hole_masses_by_direction_mₑ": {"along a": 13, "along b": 21, "normal to the ab plane": "over 50"}, "hole_density_of_states_mass_mₑ": 6.6, "effective_density_of_valence_states_at_300_K_per_cm3": 4.2e+20, "valence_top_at": "Γ", "distance_to_the_next_valence_band_of_its_spin_eV": 0.15, "distance_to_the_valence_top_of_the_other_spin_eV": 0.83}, "ground_state": {"method": "r²SCAN+rVV10", "program": "dft", "energy_above_hull_meV_per_atom": 340, "magnetic_order": "ferromagnetic", "kind_of_order_is_decided_in_this_method": false}, "notes_on_the_results": {"notes": ["Holes, whose edge lies at Γ: 13.0 mₑ along a, 20.7 along b and 1300 normal to the ab plane, with a harmonic mean of 23.8. Their density-of-states mass, that of one band with both spins which would hold as many carriers as all their valleys do, is 6.60 mₑ. At the edge's own wavevector, the next band of its spin lies 0.23 eV lower. Among the states within 0.1 eV of the edge, that vertical distance falls to about 0.15 eV. The other spin's edge lies about 0.83 eV lower.", "The gap of these bands, 1.23 eV, is well under HSE06's, 2.64, but HSE06 can overstate the gaps of such compounds, so either may be the nearer.", "The remaining notes are on the crystal's structure and ground state.", "Its volume ends 7% smaller than in the measured structure from which it began. The calculation leaves out thermal and zero-point expansion.", "The magnetic order is undecided, since the lowest states are too close to rank with confidence."], "on_the_method": {"known_error": "We have no test on magnets or on crystals of molecules or on bands as narrow as its electrons' and holes', whose masses depend strongly on the functional, and whose real carriers often hop as small polarons."}}, "run_times": {"this_property": ["r²SCAN+rVV10 single point with band energies, 5 runs (49 atoms, 100 k-points, spin-polarised): from 26 s (bands at 32 k-points) to 92 s (bands at 258 k-points) on 16 vCPUs, summing to 5.4 min.", "BoltzTraP2, band interpolation and Boltzmann transport (49 atoms, 7 bands, 290 irreducible k-points): 4 s on 4 vCPUs (AMD EPYC).", "Together these used 87 vCPU-minutes."]}}